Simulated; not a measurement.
{"formula": "CsTl2CuCl5", "space_group": "I422", "property": "orbital make-up of the electronic states", "method": {"name": "r²SCAN+U+rVV10 (U = 3 eV on Cu), with Löwdin's projections of the states", "program": "our DFT code", "known_error": "In our tests on eleven compounds of Cr to Ni, VASP's U, which acts on other orbitals than our DFT code's, gave the d states 1 to 9 points more of the valence edge, in one made the lowest empty state another band's, and moved the d states' centre up by up to 0.4 eV and the anion's p down by up to 0.6 in the five where those were compared, while another choice of orbitals often changes a share by 10 to 60% of itself."}, "notes": ["Our DFT code projects the states on free atoms' orbitals, made orthogonal by Löwdin's method, and our own script averages over energy, so counts and shares are approximate.", "A shell's centre is the mean energy of the middle 80% of its filled states, over all its element's atoms, and its marks are the means around their 10% and 90% points. Its count includes its share of the bonds, so a formally empty shell has one too.", "Energies are from the valence-band top, and states are counted down to −12 eV, or −17 for Cs 5p, Tl 6s, Tl 6p and Cl 3p. A shell may have gaps between its marks, so its centre is a mean and needn't be a level. Weight in a distant band can pull a mark far out, and the centre too.", "The U lowers the filled states of the shell that it acts on and raises the empty ones, so these figures depend on its size.", "The shares of the highest filled and the lowest empty state are means over any states that are degenerate with them. Those within 0.3 eV can differ, since a flatter band nearby can outweigh that state.", "The rest of the states lies in shells that aren't named, such as most elements' outer s, or in no orbital, as between the atoms. Most metals' empty p shells aren't projected on, so their neighbours' counts and shares take in part of that weight.", "The empty d shell of Cs isn't projected on, so the other atoms' shares take in part of that weight.", "These states are calculated without spin–orbit coupling, which would split Cs 5p and Tl 6p.", "The remaining notes are on the crystal's structure and ground state.", "In our tests on five chlorides and bromides, the gap in r²SCAN with a U was up to 1.5 eV too narrow.", "r²SCAN+U+rVV10 can choose the wrong magnetic order, or give one to a crystal that really has none.", "Where Cu is beyond divalent, the gap and the moments can be false: r²SCAN with a U gave both to LaCuO₃, whose films are paramagnetic metals (Wang et al., arXiv:2504.07369, 2025).", "With a U, an order of the d orbitals can distort a crystal far more than it really does."], "caution": "The crystal's structure or ground state is in some doubt; see the notes after the results.", "structure": {"cell": {"a": 8.47, "c": 14.339}, "sites": [["Cs", "2a", 0, 0, 0], ["Cs", "2b", 0, 0, 0.5], ["Tl", "8j", 0.166, 0.666, 0.25], ["Cu", "4c", 0, 0.5, 0], ["Cl", "4e", 0, 0, 0.2576], ["Cl", "16k", 0.1299, 0.3463, 0.1022]], "relaxed_in": "r²SCAN+U+rVV10 (U = 3 eV on Cu)", "starting_structure": "a calculated one from the Alexandria database"}, "values": {"filled_shells": {"Cs 5p": {"electrons_per_atom": 6.0, "centre_eV": -6.56, "lower_mark_eV": -6.8, "upper_mark_eV": -5.9}, "Tl 6s": {"electrons_per_atom": 1.9, "centre_eV": -3.07, "lower_mark_eV": -5.0, "upper_mark_eV": -0.3}, "Tl 6p": {"electrons_per_atom": 0.8, "centre_eV": null, "lower_mark_eV": null, "upper_mark_eV": -1.2}, "Cu 3d": {"electrons_per_atom": 9.3, "centre_eV": -3.71, "lower_mark_eV": -5.1, "upper_mark_eV": -1.4}, "Cl 3p": {"electrons_per_atom": 5.5, "centre_eV": -2.01, "lower_mark_eV": -4.3, "upper_mark_eV": -0.7}}, "shares_within_0.3_eV_of_the_valence_band_top_percent": {"Cl 3p": 65, "Tl 6s": 28, "Cu 3d": 4, "Tl 6p": 2, "the rest": 2}, "shares_within_0.3_eV_of_the_conduction_band_bottom_percent": {"Cu 3d": 51, "Cl 3p": 39, "Tl 6s": 5, "Tl 6p": 2, "the rest": 2}, "shares_of_the_highest_filled_state_percent": {"Cl 3p": 67, "Tl 6s": 29, "Tl 6p": 1, "Cu 3d": 1, "the rest": 1}, "shares_of_the_lowest_empty_state_percent": {"Cu 3d": 55, "Cl 3p": 36, "Tl 6s": 4, "Tl 6p": 2, "the rest": 2}}, "ground_state": {"method": "r²SCAN+U+rVV10", "program": "our DFT code", "energy_above_hull_meV_per_atom": 24, "magnetic_order": "antiferromagnetic"}, "notes_on_the_results": {"notes": ["Part of Tl 6p lies far down, among the s bands, which pull its lower mark down to −14.6 eV, and can pull its centre too, which comes out at −4.96 eV, so neither is given as a value.", "The highest energy at which Cs 5p holds most of the states is −6.28 eV, and the next band begins 0.70 eV above that.", "The remaining notes are on the crystal's structure and ground state.", "The crystal's relaxation began in space group I4/mcm with 18 atoms in the primitive cell, and didn't keep that symmetry.", "The electrons with a U may settle in several states, and this is the lowest that a search found in this cell.", "The ground state's band edges weren't searched for again with spin–orbit coupling, so its gap with that may be too wide."]}, "run_times": {"this_property": ["Our DFT code, r²SCAN+U+rVV10 single point with density of states (36 atoms, 48 k-points, 180-point k-mesh for the density of states, spin-polarised): 7.8 min on 16 vCPUs (Intel Xeon)."]}}